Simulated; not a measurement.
{"material": "amorphous Hf₀.₇Nb₀.₃O₂.₁₅ on 4H-SiC", "family": "amorphous insulators on GaN and silicon carbide", "design": {"channel": "4H-SiC", "host": "Hf", "guest": "Nb", "share": 0.3, "nitrogen": 0}, "what": "one periodic stack of amorphous Hf₀.₇Nb₀.₃O₂.₁₅ and 4H-SiC(0001), with two interfaces", "formula": "Hf19Nb8C120H24O70Si120", "method": "Quenched from the melt with the learned potential PET-MAD, and partly relaxed in r²SCAN with the channel's inner planes held. The barriers use this stack's line-up, HSE06 edges for the channel, and dielectric-dependent PBE0 edges for the vibrating glass. The channel is two mirrored halves, whose backs are capped with hydrogen and face each other across a gap.", "check_against_measurements": {"summary": "Barriers for holes were compared with 18 photoemission values from three groups, mostly of simple oxides on GaN. A change of insulator within one group's values was 0.63 eV off, against 1.03 eV for predicting no change, but among the metal oxides alone it was hardly better than predicting no change. Barriers for electrons failed the same check (1.6 eV off, no better than no change), and oxynitrides, the interface's own dipole and the other properties are unchecked.", "properties": {"barrier for holes": {"bar": "missed, with an error in a change of 0.63 eV, where 0.5 was allowed and predicting no change gives 1.03", "least_change_taken_as_resolved": "0.65 eV"}}, "failed": {"barrier for electrons": "an error in a change of 1.63 eV, against a bar of 0.50 and 1.60 for predicting no change"}}, "known_limit": "Against 12 measured cases on GaN and SiC, ten of this method's conduction edges were within about 0.8 eV, as often high as low. MgO's was about 3 eV too low, and that of an oxide of Al and Ti 1.5 eV too high. So a change in the barrier for electrons between insulators was no better than predicting none.", "caveats": ["By our own rule, a cell is partly crystallised if its cations' strongest Bragg peak is over half a perfect crystal's. Glassy ones have 0.15 to 0.4 of it, and some lie between.", "The hybrid's gaps of these glasses can miss those of real films by about 2 eV either way. Silica's is 9.9 eV against a measured 8.9 (Afanas'ev and Stesmans, 2000), and MgO's barriers on GaN are 2.3 eV for holes and 0.1 for electrons, against a measured 1.2 and 2.8 (Supardan and colleagues, 2019)."], "against_photoemission": "This very pair wasn't compared. In the check's HfO₂ on 4H-SiC, the insulator's conduction edge over the channel's valence edge is 0.23 eV above one group's measured value, and the barrier for holes is 0.57 eV above one group's measured value. This design may miss by another amount.", "quench_ps": 13.8, "partly_crystallised": false, "strongest_bragg_peak_of_the_cations": 0.288, "barriers_ev": {"electrons": -0.002, "holes": 2.439}, "r2scan_gap_at_one_k_point_ev": 1.834, "largest_force_left_ev_angstrom": 0.068, "structure_from_learned_potential": {"lattice_angstrom": [[9.228, 5.328, 0.0], [-9.228, 5.328, 0.0], [0.0, 0.0, 43.642]], "sites_fractional": [["Si", 0.0016, 0.5054, 0.6262], ["Si", 0.1666, 0.8402, 0.6267], ["Si", 0.0006, 0.0066, 0.63], ["Si", 0.1704, 0.3373, 0.6258], ["Si", 0.3355, 0.6696, 0.6307], ["Si", 0.3336, 0.1719, 0.6285], ["Si", 0.5069, 0.5081, 0.6288], ["Si", 0.6733, 0.839, 0.6282], ["Si", 0.4966, 0.0032, 0.6299], ["Si", 0.677, 0.3351, 0.6312], ["Si", 0.8367, 0.6704, 0.627], ["Si", 0.8336, 0.166, 0.6269], ["C", 0.1704, 0.6722, 0.6142], ["C", 0.3336, 0.005, 0.6133], ["C", 0.167, 0.1683, 0.6133], ["C", 0.3386, 0.5061, 0.614], ["C", 0.5018, 0.8366, 0.6158], ["C", 0.5064, 0.3378, 0.6163], ["C", 0.6709, 0.6715, 0.6132], ["C", 0.8367, 0.0034, 0.6129], ["C", 0.6663, 0.1669, 0.6143], ["C", 0.8343, 0.5029, 0.6132], ["C", 0.9999, 0.8391, 0.6137], ["C", 0.0008, 0.3368, 0.6134], ["Si", 0.1679, 0.6678, 0.5705], ["Si", 0.3335, 0.0011, 0.5704], ["Si", 0.1663, 0.1661, 0.5703], ["Si", 0.3349, 0.5017, 0.5705], ["Si", 0.5001, 0.8339, 0.5714], ["Si", 0.5016, 0.3341, 0.5715], ["Si", 0.6673, 0.6674, 0.5702], ["Si", 0.834, 0.0003, 0.5702], ["Si", 0.6659, 0.1665, 0.5709], ["Si", 0.8327, 0.5, 0.5702], ["Si", 0.9997, 0.8348, 0.5704], ["Si", 0.9997, 0.3336, 0.5701], ["C", 0.1667, 0.5, 0.5559], ["C", 0.3333, 0.8333, 0.5559], ["C", 0.1667, 1.0, 0.5559], ["C", 0.3333, 0.3333, 0.5559], ["C", 0.5, 0.6667, 0.5559], ["C", 0.5, 0.1667, 0.5559], ["C", 0.6667, 0.5, 0.5559], ["C", 0.8333, 0.8333, 0.5559], ["C", 0.6667, 1.0, 0.5559], ["C", 0.8333, 0.3333, 0.5559], ["C", 0.0, 0.6667, 0.5559], ["C", 0.0, 0.1667, 0.5559], ["Si", 0.1667, 0.5, 0.5126], ["Si", 0.3333, 0.8333, 0.5126], ["Si", 0.1667, 1.0, 0.5126], ["Si", 0.3333, 0.3333, 0.5126], ["Si", 0.5, 0.6667, 0.5126], ["Si", 0.5, 0.1667, 0.5126], ["Si", 0.6667, 0.5, 0.5126], ["Si", 0.8333, 0.8333, 0.5126], ["Si", 0.6667, 1.0, 0.5126], ["Si", 0.8333, 0.3333, 0.5126], ["Si", 0.0, 0.6667, 0.5126], ["Si", 0.0, 0.1667, 0.5126], ["C", 0.1667, 0.6667, 0.4981], ["C", 0.3333, 0.0, 0.4981], ["C", 0.1667, 0.1667, 0.4981], ["C", 0.3333, 0.5, 0.4981], ["C", 0.5, 0.8333, 0.4981], ["C", 0.5, 0.3333, 0.4981], ["C", 0.6667, 0.6667, 0.4981], ["C", 0.8333, 0.0, 0.4981], ["C", 0.6667, 0.1667, 0.4981], ["C", 0.8333, 0.5, 0.4981], ["C", 0.0, 0.8333, 0.4981], ["C", 0.0, 0.3333, 0.4981], ["Si", 0.1667, 0.6667, 0.4548], ["Si", 0.3333, 0.0, 0.4548], ["Si", 0.1667, 0.1667, 0.4548], ["Si", 0.3333, 0.5, 0.4548], ["Si", 0.5, 0.8333, 0.4548], ["Si", 0.5, 0.3333, 0.4548], ["Si", 0.6667, 0.6667, 0.4548], ["Si", 0.8333, 0.0, 0.4548], ["Si", 0.6667, 0.1667, 0.4548], ["Si", 0.8333, 0.5, 0.4548], ["Si", 0.0, 0.8333, 0.4548], ["Si", 0.0, 0.3333, 0.4548], ["C", 1.0, 0.5, 0.4406], ["C", 0.1667, 0.8333, 0.4406], ["C", 0.0, 0.0, 0.4406], ["C", 0.1667, 0.3333, 0.4406], ["C", 0.3333, 0.6667, 0.4406], ["C", 0.3333, 0.1667, 0.4406], ["C", 0.5, 0.5, 0.4406], ["C", 0.6667, 0.8333, 0.4406], ["C", 0.5, 1.0, 0.4406], ["C", 0.6667, 0.3333, 0.4406], ["C", 0.8333, 0.6667, 0.4406], ["C", 0.8333, 0.1667, 0.4406], ["Si", 1.0, 0.5, 0.3972], ["Si", 0.1667, 0.8333, 0.3972], ["Si", 0.0, 0.0, 0.3972], ["Si", 0.1667, 0.3333, 0.3972], ["Si", 0.3333, 0.6667, 0.3972], ["Si", 0.3333, 0.1667, 0.3972], ["Si", 0.5, 0.5, 0.3972], ["Si", 0.6667, 0.8333, 0.3972], ["Si", 0.5, 1.0, 0.3972], ["Si", 0.6667, 0.3333, 0.3972], ["Si", 0.8333, 0.6667, 0.3972], ["Si", 0.8333, 0.1667, 0.3972], ["C", 0.1667, 0.6667, 0.3827], ["C", 0.3333, 0.0, 0.3827], ["C", 0.1667, 0.1667, 0.3827], ["C", 0.3333, 0.5, 0.3827], ["C", 0.5, 0.8333, 0.3827], ["C", 0.5, 0.3333, 0.3827], ["C", 0.6667, 0.6667, 0.3827], ["C", 0.8333, 0.0, 0.3827], ["C", 0.6667, 0.1667, 0.3827], ["C", 0.8333, 0.5, 0.3827], ["C", 0.0, 0.8333, 0.3827], ["C", 0.0, 0.3333, 0.3827], ["H", 0.1667, 0.6667, 0.3582], ["H", 0.3333, 0.0, 0.3582], ["H", 0.1667, 0.1667, 0.3582], ["H", 0.3333, 0.5, 0.3582], ["H", 0.5, 0.8333, 0.3582], ["H", 0.5, 0.3333, 0.3582], ["H", 0.6667, 0.6667, 0.3582], ["H", 0.8333, 0.0, 0.3582], ["H", 0.6667, 0.1667, 0.3582], ["H", 0.8333, 0.5, 0.3582], ["H", 0.0, 0.8333, 0.3582], ["H", 0.0, 0.3333, 0.3582], ["Si", 0.9942, 0.4969, 0.9997], ["Si", 0.1648, 0.8313, 0.0016], ["Si", 0.0011, 0.0008, 0.9984], ["Si", 0.1651, 0.3318, 0.9992], ["Si", 0.3318, 0.6682, 0.9992], ["Si", 0.3332, 0.1689, 0.0004], ["Si", 0.5008, 0.5052, 0.9986], ["Si", 0.6635, 0.8351, 0.0015], ["Si", 0.499, 0.001, 0.999], ["Si", 0.6664, 0.3333, 0.0007], ["Si", 0.8297, 0.6642, 0.0009], ["Si", 0.8362, 0.1649, 0.9992], ["C", 0.1643, 0.6633, 0.0142], ["C", 0.3334, 0.0007, 0.0142], ["C", 0.166, 0.1664, 0.0143], ["C", 0.3318, 0.501, 0.0131], ["C", 0.4957, 0.8343, 0.0147], ["C", 0.5005, 0.3368, 0.014], ["C", 0.6652, 0.6688, 0.0147], ["C", 0.8342, 0.9995, 0.0143], ["C", 0.6675, 0.1653, 0.0134], ["C", 0.831, 0.4985, 0.0156], ["C", 0.9986, 0.8336, 0.0137], ["C", 0.9988, 0.3323, 0.0138], ["Si", 0.1663, 0.6656, 0.0576], ["Si", 0.3337, 0.0002, 0.0576], ["Si", 0.1664, 0.1665, 0.0574], ["Si", 0.3331, 0.5002, 0.057], ["Si", 0.4987, 0.8335, 0.0578], ["Si", 0.5002, 0.3346, 0.0574], ["Si", 0.6662, 0.6667, 0.0577], ["Si", 0.834, 0.0002, 0.0575], ["Si", 0.667, 0.1662, 0.0573], ["Si", 0.8329, 0.4995, 0.058], ["Si", 0.9996, 0.8338, 0.0574], ["Si", 0.9996, 0.333, 0.0573], ["C", 0.1667, 0.5, 0.072], ["C", 0.3333, 0.8333, 0.072], ["C", 0.1667, 1.0, 0.072], ["C", 0.3333, 0.3333, 0.072], ["C", 0.5, 0.6667, 0.072], ["C", 0.5, 0.1667, 0.072], ["C", 0.6667, 0.5, 0.072], ["C", 0.8333, 0.8333, 0.072], ["C", 0.6667, 1.0, 0.072], ["C", 0.8333, 0.3333, 0.072], ["C", 0.0, 0.6667, 0.072], ["C", 0.0, 0.1667, 0.072], ["Si", 0.1667, 0.5, 0.1154], ["Si", 0.3333, 0.8333, 0.1154], ["Si", 0.1667, 1.0, 0.1154], ["Si", 0.3333, 0.3333, 0.1154], ["Si", 0.5, 0.6667, 0.1154], ["Si", 0.5, 0.1667, 0.1154], ["Si", 0.6667, 0.5, 0.1154], ["Si", 0.8333, 0.8333, 0.1154], ["Si", 0.6667, 1.0, 0.1154], ["Si", 0.8333, 0.3333, 0.1154], ["Si", 0.0, 0.6667, 0.1154], ["Si", 0.0, 0.1667, 0.1154], ["C", 0.1667, 0.6667, 0.1298], ["C", 0.3333, 0.0, 0.1298], ["C", 0.1667, 0.1667, 0.1298], ["C", 0.3333, 0.5, 0.1298], ["C", 0.5, 0.8333, 0.1298], ["C", 0.5, 0.3333, 0.1298], ["C", 0.6667, 0.6667, 0.1298], ["C", 0.8333, 0.0, 0.1298], ["C", 0.6667, 0.1667, 0.1298], ["C", 0.8333, 0.5, 0.1298], ["C", 0.0, 0.8333, 0.1298], ["C", 0.0, 0.3333, 0.1298], ["Si", 0.1667, 0.6667, 0.1731], ["Si", 0.3333, 0.0, 0.1731], ["Si", 0.1667, 0.1667, 0.1731], ["Si", 0.3333, 0.5, 0.1731], ["Si", 0.5, 0.8333, 0.1731], ["Si", 0.5, 0.3333, 0.1731], ["Si", 0.6667, 0.6667, 0.1731], ["Si", 0.8333, 0.0, 0.1731], ["Si", 0.6667, 0.1667, 0.1731], ["Si", 0.8333, 0.5, 0.1731], ["Si", 0.0, 0.8333, 0.1731], ["Si", 0.0, 0.3333, 0.1731], ["C", 1.0, 0.5, 0.1874], ["C", 0.1667, 0.8333, 0.1874], ["C", 0.0, 0.0, 0.1874], ["C", 0.1667, 0.3333, 0.1874], ["C", 0.3333, 0.6667, 0.1874], ["C", 0.3333, 0.1667, 0.1874], ["C", 0.5, 0.5, 0.1874], ["C", 0.6667, 0.8333, 0.1874], ["C", 0.5, 1.0, 0.1874], ["C", 0.6667, 0.3333, 0.1874], ["C", 0.8333, 0.6667, 0.1874], ["C", 0.8333, 0.1667, 0.1874], ["Si", 1.0, 0.5, 0.2308], ["Si", 0.1667, 0.8333, 0.2308], ["Si", 0.0, 0.0, 0.2308], ["Si", 0.1667, 0.3333, 0.2308], ["Si", 0.3333, 0.6667, 0.2308], ["Si", 0.3333, 0.1667, 0.2308], ["Si", 0.5, 0.5, 0.2308], ["Si", 0.6667, 0.8333, 0.2308], ["Si", 0.5, 1.0, 0.2308], ["Si", 0.6667, 0.3333, 0.2308], ["Si", 0.8333, 0.6667, 0.2308], ["Si", 0.8333, 0.1667, 0.2308], ["C", 0.1667, 0.6667, 0.2452], ["C", 0.3333, 0.0, 0.2452], ["C", 0.1667, 0.1667, 0.2452], ["C", 0.3333, 0.5, 0.2452], ["C", 0.5, 0.8333, 0.2452], ["C", 0.5, 0.3333, 0.2452], ["C", 0.6667, 0.6667, 0.2452], ["C", 0.8333, 0.0, 0.2452], ["C", 0.6667, 0.1667, 0.2452], ["C", 0.8333, 0.5, 0.2452], ["C", 0.0, 0.8333, 0.2452], ["C", 0.0, 0.3333, 0.2452], ["H", 0.1667, 0.6667, 0.2697], ["H", 0.3333, 0.0, 0.2697], ["H", 0.1667, 0.1667, 0.2697], ["H", 0.3333, 0.5, 0.2697], ["H", 0.5, 0.8333, 0.2697], ["H", 0.5, 0.3333, 0.2697], ["H", 0.6667, 0.6667, 0.2697], ["H", 0.8333, 0.0, 0.2697], ["H", 0.6667, 0.1667, 0.2697], ["H", 0.8333, 0.5, 0.2697], ["H", 0.0, 0.8333, 0.2697], ["H", 0.0, 0.3333, 0.2697], ["O", 0.2257, 0.8013, 0.7151], ["O", 0.1791, 0.3386, 0.6625], ["O", 0.8833, 0.4166, 0.8953], ["Hf", 0.3207, 0.0088, 0.6953], ["O", 0.4009, 0.1005, 0.7861], ["O", 0.603, 0.118, 0.9063], ["Hf", 0.8869, 0.064, 0.8558], ["O", 0.8292, 0.6872, 0.7899], ["O", 0.0615, 0.5175, 0.7162], ["O", 0.6456, 0.8433, 0.9645], ["O", 0.6925, 0.0468, 0.8517], ["O", 0.7401, 0.1192, 0.7189], ["O", 0.7154, 0.3356, 0.6678], ["O", 0.8189, 0.6454, 0.9642], ["Nb", 0.264, 0.7901, 0.9308], ["Hf", 0.6823, 0.0065, 0.9309], ["Hf", 0.5117, 0.6757, 0.9312], ["O", 0.2972, 0.9731, 0.9145], ["O", 0.0975, 0.9078, 0.7887], ["O", 0.7842, 0.3727, 0.7314], ["O", 0.8595, 0.1303, 0.9031], ["Hf", 0.2797, 0.6122, 0.7124], ["Nb", 0.6408, 0.1741, 0.7483], ["O", 0.2158, 0.604, 0.8565], ["O", 0.5641, 0.4856, 0.7841], ["O", 0.3458, 0.1746, 0.9633], ["Nb", 0.2653, 0.9588, 0.8106], ["O", 0.9967, 0.5105, 0.664], ["O", 0.2905, 0.4278, 0.7188], ["Hf", 0.7275, 0.2324, 0.8709], ["Hf", 0.8353, 0.0033, 0.6987], ["O", 0.5039, 0.0098, 0.9602], ["O", 0.8787, 0.6697, 0.7236], ["Hf", 0.2289, 0.0393, 0.8766], ["O", 0.4694, 0.0049, 0.6666], ["Hf", 0.5236, 0.4184, 0.8775], ["O", 0.0482, 0.0552, 0.8873], ["O", 0.0068, 0.2177, 0.7102], ["Hf", 0.0306, 0.6787, 0.6954], ["O", 0.6398, 0.3888, 0.9104], ["Hf", 0.4962, 0.2943, 0.8092], ["O", 0.3185, 0.1683, 0.6661], ["Hf", 0.7398, 0.5193, 0.757], ["Nb", 0.8834, 0.7486, 0.869], ["O", 0.6956, 0.8167, 0.7866], ["O", 0.0064, 0.0149, 0.9608], ["Hf", 0.833, 0.5104, 0.9352], ["O", 0.481, 0.5576, 0.8948], ["O", 0.3415, 0.6851, 0.9601], ["Nb", 0.9128, 0.91, 0.7817], ["O", 0.2161, 0.1037, 0.7183], ["O", 0.9245, 0.9848, 0.7446], ["Hf", 0.3973, 0.789, 0.8553], ["Nb", 0.6874, 0.6459, 0.6952], ["O", 0.7346, 0.5755, 0.852], ["O", 0.665, 0.329, 0.9626], ["O", 0.3418, 0.9438, 0.855], ["O", 0.8457, 0.6711, 0.6656], ["O", 0.1522, 0.3186, 0.9621], ["O", 0.4104, 0.7172, 0.7467], ["Nb", 0.1912, 0.248, 0.6996], ["O", 0.6986, 0.8448, 0.6652], ["O", 0.9521, 0.0507, 0.8122], ["O", 0.8848, 0.6924, 0.9078], ["O", 0.5051, 0.5292, 0.9616], ["O", 0.603, 0.4987, 0.7236], ["O", 0.6794, 0.8427, 0.9101], ["O", 0.4779, 0.1171, 0.7269], ["O", 0.6209, 0.0335, 0.7764], ["O", 0.7026, 0.7958, 0.7181], ["O", 0.6679, 0.322, 0.7814], ["O", 0.3288, 0.6631, 0.6684], ["O", 0.1433, 0.3633, 0.903], ["O", 0.5326, 0.537, 0.6662], ["Hf", 0.4865, 0.1894, 0.9323], ["O", 0.8439, 0.1509, 0.9608], ["Nb", 0.0723, 0.4543, 0.8809], ["O", 0.1218, 0.6404, 0.91], ["O", 0.5981, 0.2828, 0.8473], ["O", 0.3399, 0.8255, 0.8066], ["Hf", 0.5081, 0.8242, 0.7828], ["Hf", 0.6375, 0.642, 0.817], ["O", 0.4186, 0.792, 0.9041], ["O", 0.3716, 0.23, 0.8968], ["O", 0.1693, 0.8173, 0.9643], ["Hf", 0.0317, 0.1695, 0.9314], ["O", 0.4651, 0.4402, 0.8352], ["O", 0.9485, 0.294, 0.8534], ["O", 0.9945, 0.0176, 0.6682], ["O", 0.7881, 0.8402, 0.8511], ["Hf", 0.8742, 0.3272, 0.6947], ["O", 0.1542, 0.8469, 0.6645], ["O", 0.8353, 0.1577, 0.6646], ["O", 0.2898, 0.1338, 0.834], ["O", 0.4992, 0.7231, 0.8257], ["O", 0.9731, 0.4901, 0.9626], ["O", 0.0694, 0.8426, 0.8532]]}, "structure_after_r2scan": {"lattice_angstrom": [[9.228, 5.328, 0.0], [-9.228, 5.328, 0.0], [0.0, 0.0, 43.642]], "sites_fractional": [["Si", 0.0011, 0.5034, 0.6261], ["Si", 0.1663, 0.8383, 0.6266], ["Si", 0.0001, 0.0047, 0.6291], ["Si", 0.1698, 0.3358, 0.6259], ["Si", 0.3352, 0.6679, 0.6301], ["Si", 0.3327, 0.1702, 0.6284], ["Si", 0.5074, 0.5062, 0.6289], ["Si", 0.671, 0.8412, 0.6277], ["Si", 0.4966, 0.0022, 0.6294], ["Si", 0.6772, 0.3337, 0.6312], ["Si", 0.8366, 0.6694, 0.6272], ["Si", 0.8344, 0.1655, 0.6264], ["C", 0.1699, 0.6705, 0.6141], ["C", 0.333, 0.0039, 0.6133], ["C", 0.167, 0.1677, 0.6131], ["C", 0.3387, 0.5042, 0.6142], ["C", 0.4998, 0.8356, 0.6151], ["C", 0.5061, 0.3362, 0.6164], ["C", 0.6706, 0.6718, 0.6138], ["C", 0.8367, 0.0028, 0.6124], ["C", 0.6667, 0.1661, 0.6143], ["C", 0.834, 0.502, 0.6133], ["C", 0.9999, 0.8374, 0.6137], ["C", 0.0013, 0.3361, 0.6131], ["Si", 0.1678, 0.6675, 0.5705], ["Si", 0.3333, 0.0008, 0.5703], ["Si", 0.1662, 0.1659, 0.5702], ["Si", 0.335, 0.5013, 0.5706], ["Si", 0.4996, 0.8336, 0.5711], ["Si", 0.5016, 0.3337, 0.5715], ["Si", 0.6673, 0.6675, 0.5705], ["Si", 0.8341, 0.0003, 0.5699], ["Si", 0.666, 0.1664, 0.5708], ["Si", 0.8326, 0.4998, 0.5702], ["Si", 0.9996, 0.8344, 0.5703], ["Si", 0.9999, 0.3335, 0.57], ["C", 0.1667, 0.5, 0.5559], ["C", 0.3333, 0.8333, 0.5559], ["C", 0.1667, 1.0, 0.5559], ["C", 0.3333, 0.3333, 0.5559], ["C", 0.5, 0.6667, 0.5559], ["C", 0.5, 0.1667, 0.5559], ["C", 0.6667, 0.5, 0.5559], ["C", 0.8333, 0.8333, 0.5559], ["C", 0.6667, 1.0, 0.5559], ["C", 0.8333, 0.3333, 0.5559], ["C", 0.0, 0.6667, 0.5559], ["C", 0.0, 0.1667, 0.5559], ["Si", 0.1667, 0.5, 0.5126], ["Si", 0.3333, 0.8333, 0.5126], ["Si", 0.1667, 1.0, 0.5126], ["Si", 0.3333, 0.3333, 0.5126], ["Si", 0.5, 0.6667, 0.5126], ["Si", 0.5, 0.1667, 0.5126], ["Si", 0.6667, 0.5, 0.5126], ["Si", 0.8333, 0.8333, 0.5126], ["Si", 0.6667, 1.0, 0.5126], ["Si", 0.8333, 0.3333, 0.5126], ["Si", 0.0, 0.6667, 0.5126], ["Si", 0.0, 0.1667, 0.5126], ["C", 0.1667, 0.6667, 0.4981], ["C", 0.3333, 0.0, 0.4981], ["C", 0.1667, 0.1667, 0.4981], ["C", 0.3333, 0.5, 0.4981], ["C", 0.5, 0.8333, 0.4981], ["C", 0.5, 0.3333, 0.4981], ["C", 0.6667, 0.6667, 0.4981], ["C", 0.8333, 0.0, 0.4981], ["C", 0.6667, 0.1667, 0.4981], ["C", 0.8333, 0.5, 0.4981], ["C", 0.0, 0.8333, 0.4981], ["C", 0.0, 0.3333, 0.4981], ["Si", 0.1667, 0.6667, 0.4548], ["Si", 0.3333, 0.0, 0.4548], ["Si", 0.1667, 0.1667, 0.4548], ["Si", 0.3333, 0.5, 0.4548], ["Si", 0.5, 0.8333, 0.4548], ["Si", 0.5, 0.3333, 0.4548], ["Si", 0.6667, 0.6667, 0.4548], ["Si", 0.8333, 0.0, 0.4548], ["Si", 0.6667, 0.1667, 0.4548], ["Si", 0.8333, 0.5, 0.4548], ["Si", 0.0, 0.8333, 0.4548], ["Si", 0.0, 0.3333, 0.4548], ["C", 1.0, 0.5, 0.4406], ["C", 0.1667, 0.8333, 0.4406], ["C", 0.0, 0.0, 0.4406], ["C", 0.1667, 0.3333, 0.4406], ["C", 0.3333, 0.6667, 0.4406], ["C", 0.3333, 0.1667, 0.4406], ["C", 0.5, 0.5, 0.4406], ["C", 0.6667, 0.8333, 0.4406], ["C", 0.5, 1.0, 0.4406], ["C", 0.6667, 0.3333, 0.4406], ["C", 0.8333, 0.6667, 0.4406], ["C", 0.8333, 0.1667, 0.4406], ["Si", 1.0, 0.5, 0.3972], ["Si", 0.1667, 0.8333, 0.3972], ["Si", 0.0, 0.0, 0.3972], ["Si", 0.1667, 0.3333, 0.3972], ["Si", 0.3333, 0.6667, 0.3972], ["Si", 0.3333, 0.1667, 0.3972], ["Si", 0.5, 0.5, 0.3972], ["Si", 0.6667, 0.8333, 0.3972], ["Si", 0.5, 1.0, 0.3972], ["Si", 0.6667, 0.3333, 0.3972], ["Si", 0.8333, 0.6667, 0.3972], ["Si", 0.8333, 0.1667, 0.3972], ["C", 0.1667, 0.6667, 0.3827], ["C", 0.3333, 0.0, 0.3827], ["C", 0.1667, 0.1667, 0.3827], ["C", 0.3333, 0.5, 0.3827], ["C", 0.5, 0.8333, 0.3827], ["C", 0.5, 0.3333, 0.3827], ["C", 0.6667, 0.6667, 0.3827], ["C", 0.8333, 0.0, 0.3827], ["C", 0.6667, 0.1667, 0.3827], ["C", 0.8333, 0.5, 0.3827], ["C", 0.0, 0.8333, 0.3827], ["C", 0.0, 0.3333, 0.3827], ["H", 0.1667, 0.6667, 0.3582], ["H", 0.3333, 0.0, 0.3582], ["H", 0.1667, 0.1667, 0.3582], ["H", 0.3333, 0.5, 0.3582], ["H", 0.5, 0.8333, 0.3582], ["H", 0.5, 0.3333, 0.3582], ["H", 0.6667, 0.6667, 0.3582], ["H", 0.8333, 0.0, 0.3582], ["H", 0.6667, 0.1667, 0.3582], ["H", 0.8333, 0.5, 0.3582], ["H", 0.0, 0.8333, 0.3582], ["H", 0.0, 0.3333, 0.3582], ["Si", 0.994, 0.4942, 0.9998], ["Si", 0.1643, 0.8278, 0.0013], ["Si", 0.0, 0.998, 0.9984], ["Si", 0.1627, 0.3282, 0.9992], ["Si", 0.3321, 0.6639, 0.9998], ["Si", 0.3316, 0.1652, 0.0005], ["Si", 0.4991, 0.4994, 0.9999], ["Si", 0.6636, 0.8326, 0.0009], ["Si", 0.497, 0.9969, 0.999], ["Si", 0.6636, 0.3289, 0.0011], ["Si", 0.8277, 0.6603, 0.0007], ["Si", 0.8325, 0.1609, 0.9987], ["C", 0.1643, 0.6607, 0.0141], ["C", 0.3317, 0.9973, 0.0141], ["C", 0.1648, 0.1637, 0.0142], ["C", 0.3302, 0.4967, 0.0134], ["C", 0.4964, 0.8315, 0.0144], ["C", 0.4987, 0.3326, 0.0145], ["C", 0.6641, 0.6664, 0.0147], ["C", 0.8329, 0.997, 0.0139], ["C", 0.6654, 0.1617, 0.0134], ["C", 0.83, 0.4954, 0.0154], ["C", 0.9977, 0.8303, 0.0132], ["C", 0.9965, 0.3287, 0.0136], ["Si", 0.1663, 0.6651, 0.0576], ["Si", 0.3333, 0.9995, 0.0576], ["Si", 0.1661, 0.166, 0.0574], ["Si", 0.3325, 0.4993, 0.0573], ["Si", 0.499, 0.8332, 0.0577], ["Si", 0.4998, 0.3338, 0.0577], ["Si", 0.6662, 0.6667, 0.0578], ["Si", 0.8337, 0.9997, 0.0574], ["Si", 0.6667, 0.1655, 0.0573], ["Si", 0.8327, 0.4989, 0.058], ["Si", 0.9996, 0.8333, 0.0573], ["Si", 0.9989, 0.3321, 0.0572], ["C", 0.1667, 0.5, 0.072], ["C", 0.3333, 0.8333, 0.072], ["C", 0.1667, 1.0, 0.072], ["C", 0.3333, 0.3333, 0.072], ["C", 0.5, 0.6667, 0.072], ["C", 0.5, 0.1667, 0.072], ["C", 0.6667, 0.5, 0.072], ["C", 0.8333, 0.8333, 0.072], ["C", 0.6667, 1.0, 0.072], ["C", 0.8333, 0.3333, 0.072], ["C", 0.0, 0.6667, 0.072], ["C", 0.0, 0.1667, 0.072], ["Si", 0.1667, 0.5, 0.1154], ["Si", 0.3333, 0.8333, 0.1154], ["Si", 0.1667, 1.0, 0.1154], ["Si", 0.3333, 0.3333, 0.1154], ["Si", 0.5, 0.6667, 0.1154], ["Si", 0.5, 0.1667, 0.1154], ["Si", 0.6667, 0.5, 0.1154], ["Si", 0.8333, 0.8333, 0.1154], ["Si", 0.6667, 1.0, 0.1154], ["Si", 0.8333, 0.3333, 0.1154], ["Si", 0.0, 0.6667, 0.1154], ["Si", 0.0, 0.1667, 0.1154], ["C", 0.1667, 0.6667, 0.1298], ["C", 0.3333, 0.0, 0.1298], ["C", 0.1667, 0.1667, 0.1298], ["C", 0.3333, 0.5, 0.1298], ["C", 0.5, 0.8333, 0.1298], ["C", 0.5, 0.3333, 0.1298], ["C", 0.6667, 0.6667, 0.1298], ["C", 0.8333, 0.0, 0.1298], ["C", 0.6667, 0.1667, 0.1298], ["C", 0.8333, 0.5, 0.1298], ["C", 0.0, 0.8333, 0.1298], ["C", 0.0, 0.3333, 0.1298], ["Si", 0.1667, 0.6667, 0.1731], ["Si", 0.3333, 0.0, 0.1731], ["Si", 0.1667, 0.1667, 0.1731], ["Si", 0.3333, 0.5, 0.1731], ["Si", 0.5, 0.8333, 0.1731], ["Si", 0.5, 0.3333, 0.1731], ["Si", 0.6667, 0.6667, 0.1731], ["Si", 0.8333, 0.0, 0.1731], ["Si", 0.6667, 0.1667, 0.1731], ["Si", 0.8333, 0.5, 0.1731], ["Si", 0.0, 0.8333, 0.1731], ["Si", 0.0, 0.3333, 0.1731], ["C", 1.0, 0.5, 0.1874], ["C", 0.1667, 0.8333, 0.1874], ["C", 0.0, 0.0, 0.1874], ["C", 0.1667, 0.3333, 0.1874], ["C", 0.3333, 0.6667, 0.1874], ["C", 0.3333, 0.1667, 0.1874], ["C", 0.5, 0.5, 0.1874], ["C", 0.6667, 0.8333, 0.1874], ["C", 0.5, 1.0, 0.1874], ["C", 0.6667, 0.3333, 0.1874], ["C", 0.8333, 0.6667, 0.1874], ["C", 0.8333, 0.1667, 0.1874], ["Si", 1.0, 0.5, 0.2308], ["Si", 0.1667, 0.8333, 0.2308], ["Si", 0.0, 0.0, 0.2308], ["Si", 0.1667, 0.3333, 0.2308], ["Si", 0.3333, 0.6667, 0.2308], ["Si", 0.3333, 0.1667, 0.2308], ["Si", 0.5, 0.5, 0.2308], ["Si", 0.6667, 0.8333, 0.2308], ["Si", 0.5, 1.0, 0.2308], ["Si", 0.6667, 0.3333, 0.2308], ["Si", 0.8333, 0.6667, 0.2308], ["Si", 0.8333, 0.1667, 0.2308], ["C", 0.1667, 0.6667, 0.2452], ["C", 0.3333, 0.0, 0.2452], ["C", 0.1667, 0.1667, 0.2452], ["C", 0.3333, 0.5, 0.2452], ["C", 0.5, 0.8333, 0.2452], ["C", 0.5, 0.3333, 0.2452], ["C", 0.6667, 0.6667, 0.2452], ["C", 0.8333, 0.0, 0.2452], ["C", 0.6667, 0.1667, 0.2452], ["C", 0.8333, 0.5, 0.2452], ["C", 0.0, 0.8333, 0.2452], ["C", 0.0, 0.3333, 0.2452], ["H", 0.1667, 0.6667, 0.2697], ["H", 0.3333, 0.0, 0.2697], ["H", 0.1667, 0.1667, 0.2697], ["H", 0.3333, 0.5, 0.2697], ["H", 0.5, 0.8333, 0.2697], ["H", 0.5, 0.3333, 0.2697], ["H", 0.6667, 0.6667, 0.2697], ["H", 0.8333, 0.0, 0.2697], ["H", 0.6667, 0.1667, 0.2697], ["H", 0.8333, 0.5, 0.2697], ["H", 0.0, 0.8333, 0.2697], ["H", 0.0, 0.3333, 0.2697], ["O", 0.2301, 0.796, 0.7149], ["O", 0.1751, 0.3339, 0.6628], ["O", 0.8929, 0.4144, 0.898], ["Hf", 0.3224, 0.0023, 0.6951], ["O", 0.4048, 0.0938, 0.7872], ["O", 0.6043, 0.1168, 0.907], ["Hf", 0.8862, 0.067, 0.8515], ["O", 0.8344, 0.6804, 0.7914], ["O", 0.0681, 0.5098, 0.7155], ["O", 0.6487, 0.8388, 0.9631], ["O", 0.6926, 0.0515, 0.8508], ["O", 0.7365, 0.1062, 0.718], ["O", 0.7164, 0.3353, 0.668], ["O", 0.8108, 0.6373, 0.9642], ["Nb", 0.2827, 0.795, 0.9324], ["Hf", 0.6741, 0.9907, 0.928], ["Hf", 0.5164, 0.662, 0.9334], ["O", 0.3043, 0.9695, 0.9145], ["O", 0.0979, 0.901, 0.7914], ["O", 0.7903, 0.3586, 0.7331], ["O", 0.8468, 0.1182, 0.902], ["Hf", 0.2835, 0.5995, 0.7115], ["Nb", 0.642, 0.1616, 0.7483], ["O", 0.226, 0.591, 0.8555], ["O", 0.5764, 0.4802, 0.787], ["O", 0.3432, 0.1694, 0.9634], ["Nb", 0.2683, 0.9526, 0.8114], ["O", 0.9968, 0.5058, 0.664], ["O", 0.2928, 0.4157, 0.7178], ["Hf", 0.734, 0.2364, 0.8727], ["Hf", 0.8294, 0.9915, 0.697], ["O", 0.4971, 0.9979, 0.96], ["O", 0.8777, 0.6467, 0.7236], ["Hf", 0.2165, 0.0246, 0.878], ["O", 0.4711, 0.0044, 0.6662], ["Hf", 0.5173, 0.4171, 0.8787], ["O", 0.0327, 0.0461, 0.8896], ["O", 0.005, 0.2043, 0.7103], ["Hf", 0.0369, 0.6732, 0.6954], ["O", 0.6367, 0.3801, 0.9102], ["Hf", 0.5008, 0.2891, 0.8105], ["O", 0.316, 0.1638, 0.6662], ["Hf", 0.7474, 0.5075, 0.7595], ["Nb", 0.8588, 0.7813, 0.8831], ["O", 0.6965, 0.8057, 0.7859], ["O", 0.0032, 0.0104, 0.9607], ["Hf", 0.8256, 0.4965, 0.9368], ["O", 0.4577, 0.5447, 0.8969], ["O", 0.3466, 0.6771, 0.9607], ["Nb", 0.912, 0.9041, 0.7827], ["O", 0.2111, 0.0902, 0.7178], ["O", 0.9218, 0.9615, 0.7444], ["Hf", 0.3974, 0.7806, 0.8548], ["Nb", 0.6875, 0.6161, 0.6969], ["O", 0.7151, 0.6009, 0.8623], ["O", 0.6583, 0.3202, 0.9632], ["O", 0.3158, 0.9161, 0.8559], ["O", 0.8475, 0.6678, 0.6658], ["O", 0.1481, 0.3147, 0.9621], ["O", 0.4086, 0.7032, 0.7469], ["Nb", 0.1877, 0.2346, 0.6987], ["O", 0.6903, 0.8611, 0.6644], ["O", 0.9558, 0.0654, 0.8085], ["O", 0.8935, 0.6736, 0.9102], ["O", 0.5022, 0.5158, 0.9625], ["O", 0.6041, 0.4762, 0.7269], ["O", 0.7175, 0.8198, 0.9093], ["O", 0.478, 0.1079, 0.7274], ["O", 0.62, 0.0185, 0.7761], ["O", 0.7027, 0.7745, 0.7151], ["O", 0.6697, 0.3084, 0.7825], ["O", 0.3285, 0.6586, 0.6679], ["O", 0.1379, 0.3505, 0.9025], ["O", 0.5362, 0.5295, 0.6666], ["Hf", 0.4812, 0.1837, 0.932], ["O", 0.8325, 0.142, 0.9599], ["Nb", 0.0776, 0.4524, 0.8812], ["O", 0.1573, 0.6466, 0.9088], ["O", 0.61, 0.2915, 0.8482], ["O", 0.3495, 0.8212, 0.8081], ["Hf", 0.5095, 0.8102, 0.7827], ["Hf", 0.6502, 0.6429, 0.82], ["O", 0.4619, 0.8151, 0.9074], ["O", 0.366, 0.2222, 0.8973], ["O", 0.1721, 0.811, 0.9639], ["Hf", 0.0207, 0.1645, 0.9322], ["O", 0.4642, 0.432, 0.836], ["O", 0.9491, 0.299, 0.8531], ["O", 0.9936, 0.0134, 0.6673], ["O", 0.7971, 0.8522, 0.8455], ["Hf", 0.876, 0.3215, 0.6945], ["O", 0.1553, 0.8425, 0.6644], ["O", 0.8409, 0.1599, 0.664], ["O", 0.2897, 0.1209, 0.8358], ["O", 0.5045, 0.7171, 0.8267], ["O", 0.976, 0.4877, 0.9626], ["O", 0.0378, 0.8399, 0.863]]}, "definitions": "The barrier for holes is the channel's valence edge less the insulator's, and that for electrons is the insulator's conduction edge less the channel's. By our own rule, the glass's valence edge passes over one filled level for every 20 anions, which in oxides usually puts it 0.2 to 0.7 eV under the highest, and with nitrogen can put it further. Its conduction edge passes over up to as many empty levels that are spread over fewer than ten atoms.", "run_times": ["r²SCAN and HSE06 on the channel's crystal (8 atoms): 8 s on 16 vCPUs (Intel Xeon).", "melt, quench and vibrations of the glass with PET-MAD, 6 runs (104 atoms): 2,087 to 2,902 s each on 4 vCPUs (AMD EPYC).", "r²SCAN relaxation of the glass in the DFT code, 6 runs (104 atoms): 132 to 905 s each on 16 vCPUs (AMD EPYC, Intel Xeon).", "levels of the glass in the DFT code, once with HSE06 and twice with dielectric-dependent PBE0, 6 runs (104 atoms): 396 to 592 s each on 16 vCPUs (AMD EPYC, Intel Xeon).", "melt and quench of the insulator on the channel with PET-MAD, 10 runs (265 atoms): 1,234 to 2,702 s each on 16 vCPUs (AMD EPYC, Intel Xeon).", "r²SCAN relaxation of the stack in the DFT code, 10 runs (361 atoms): 233 to 558 s each on 16 vCPUs (AMD EPYC, Intel Xeon)."]}